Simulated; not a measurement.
{"formula": "Mg3WO6", "space_group": "R-3", "property": "point defect", "of": {"defect": "Al on Mg's site"}, "method": {"name": "HSE06 supercell at one k-point, with the atoms held where r²SCAN left them after a search in PBEsol, and corrected for its size", "program": "VASP 6.6.1, with our DFT code for the band gap and the permittivities, and pydefect 0.10.1 for the correction"}, "notes": ["Charges from +1 to −1 were calculated, in a supercell of 80 atoms whose images lie 10.2 Å apart. There, at one mean-value k-point, away from Γ, VASP relaxed ten defect structures with PBEsol, and then, with r²SCAN, the best at each charge that the defect held. A relaxation stops, often at its first step in the second functional, once it is predicted to gain under 4 meV more in the first or 8 meV in the second, and that gain is counted. One that runs out of steps may have up to 50 meV left. The size correction (after Kumagai and Oba) uses a static permittivity of 15 to 22 by axis.", "Only the nearest neighbours are listed, so longer bonds may be left out.", "In such a compound of W, HSE06's gap may be too wide as well as too narrow, and the levels' depths err with it.", "The remaining notes are on the crystal's structure and ground state.", "In a wide-gap oxide of Ti, V, Nb, Ta, Mo or W, the gap in r²SCAN is typically 0 to 15% below the measured edge of absorption, by our tests.", "With spin–orbit coupling a gap in r²SCAN is usually too narrow, so it needn't be nearer the real one than the gap without."], "caution": "Some of these results are doubtful; see the notes after them.", "values": {"host_band_gap_eV": 4.81, "stable_charges": [1, 0], "transition_levels": [{"charges": "+1/0", "above_valence_band_eV": 3.74, "below_conduction_band_eV": 1.07}]}, "structure": {"cell": {"a": 8.619, "c": 10.155}, "sites": [["Mg", "18f", 0.0423, 0.2698, 0.2075], ["W", "3a", 0, 0, 0], ["W", "3b", 0, 0, 0.5], ["O", "18f", 0.0211, 0.1862, 0.8859], ["O", "18f", 0.0248, 0.1979, 0.3974]], "relaxed_in": "r²SCAN", "starting_structure": "a calculated one from the Alexandria database"}, "ground_state": {"method": "r²SCAN", "program": "our DFT code", "energy_above_hull_meV_per_atom": 33, "magnetic_order": "none"}, "notes_on_the_results": {"notes": ["VASP then ran HSE06 on two of the defect's structures and on the perfect cell, with the atoms held. Those are the states that were stable in r²SCAN or might become so, and the hybrid hasn't tested any other charge. The valence-band top is the perfect cell's highest level, moved by r²SCAN's step from its k-point to the true top, and the gap of 4.8 eV is HSE06's by our DFT code. These values leave out spin–orbit coupling, which narrows the ground state's gap by 0.10 eV.", "As the Fermi level rises through the gap, the defect's charge goes from +1 to 0. (+1/0) lies 3.74 eV above the valence-band top and 1.07 eV below the conduction-band bottom. No negative state was found to be stable in the gap.", "Counting from the valence-band top, the study from r²SCAN's energies, in the same gap, has (+1/0) at 3.92 eV.", "At a charge of +1, it has 6 O at 1.88 to 2.06 Å, where Mg had 6 O at 2.01 to 2.22 Å. At a charge of 0, with one unpaired electron and 83% of the atoms' spin on one W, it has 6 O at 1.88 to 2.06 Å, where Mg had 6 O at 2.01 to 2.22 Å.", "At a charge of −1 the extra electrons spread widely from each of the search's usual starting structures that settled in PBEsol, whose conduction band lies too low. A DX centre isn't ruled out."], "on_the_method": {"known_error": "Twenty donors' levels were 0.13 eV from measured ones on average, but the eight deeper than 0.1 eV were 0.3 off and the worst 1.2."}}, "run_times": {"this_property": ["Our DFT code, r²SCAN single point (20 atoms, 54 k-points): 12 s on 4 vCPUs (AMD EPYC).", "Our DFT code, HSE06 single point with band energies (20 atoms, 3×3×3 k-mesh, bands at 5 k-points): 60 s on 16 vCPUs (AMD EPYC).", "Our DFT code, r²SCAN single point with band energies (20 atoms, 108 k-points, bands at 4 k-points): 12 s on 4 vCPUs (AMD EPYC).", "Our DFT code, r²SCAN DFPT Γ-point phonons, permittivity and Born charges with their ground state (20 atoms, 54 k-points, further k-points of its own for the field's response): 34 s on 16 vCPUs (AMD EPYC).", "pydefect, finite-size charge corrections, 11 runs: 2 to 3 s each on 4 vCPUs (Intel Xeon), summing to 23 s.", "Its runs, timed or not, include those on the perfect crystal, and the semilocal search for the defect's structures."]}}